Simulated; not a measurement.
{"formula": "VWO4", "space_group": "Pbcn", "property": "plasma frequency and Fermi velocity", "method": {"name": "r²SCAN+U (U = 1 eV on V and 3 eV on W)", "program": "The DFT code and BoltzTraP2 26.3.1", "known_error": "In our tests on 28 metals, its plasma frequencies missed the measured ones by 13% in the median and were mostly too high, most of all in the magnets Fe and FeSn, at 1.7 and 2.6 times the measured."}, "notes": ["BoltzTraP2 interpolated the bands from 2520 irreducible k-points. The sums over the Fermi surface are at 300 K, without spin–orbit coupling. The plasma frequency is Drude's, unscreened. All electrons are taken to have one mean free path λ, which isn't calculated. Correlations that make electrons heavier are left out.", "These figures depend on the U, and this method can leave a real Mott insulator metallic.", "These are the figures of the magnetic order that is given, and can change much with that order.", "The remaining notes are on the crystal's structure and ground state.", "The magnetic orders were compared without spin–orbit coupling, which is strong on W, and can change which is lowest.", "r²SCAN+U can choose the wrong magnetic order, or give one to a crystal that really has none."], "caution": "Some of these results are doubtful; see the notes after them.", "values": {"plasma_frequency_eV": 0.61, "rms_fermi_velocity_1e5_m_per_s": 1.71, "resistivity_times_mean_free_path_1e-16_ohm_m2": 247, "lowest_plasma_frequency_eV": 0.3, "highest_plasma_frequency_eV": 0.74, "resistivity_times_mean_free_path_along_best_axis_1e-16_ohm_m2": 179, "resistivity_times_mean_free_path_along_worst_axis_1e-16_ohm_m2": 846, "spin_polarisation_of_current_percent": 100}, "structure": {"cell": {"a": 4.505, "b": 11.538, "c": 4.902}, "sites": [["V", "4c", 0, 0.0633, 0.25], ["W", "4c", 0, 0.322, 0.25], ["O", "8d", 0.232, 0.1918, 0.0752], ["O", "8d", 0.247, 0.0658, 0.5804]], "relaxed_in": "r²SCAN+U (U = 1 eV on V and 3 eV on W)", "starting_structure": "a calculated one from the Materials Project"}, "ground_state": {"method": "r²SCAN+U", "program": "dft", "energy_above_hull_meV_per_atom": 51, "magnetic_order": "ferromagnetic"}, "notes_on_the_results": {"notes": ["The plasma frequency is 0.74 eV along c, 0.69 along a and 0.30 along b, with a root mean square of 0.61.", "The resistivity times λ is 179 × 10⁻¹⁶ Ω m² along c, 185 along a and 846 along b, with a harmonic mean of 247.", "The mean plasma frequency is 0.61 eV for the majority spin and 0.00 eV for the minority spin, which add in squares. In these sums the two spins have 0.05 and 0.00 states per eV and atom. With one relaxation time, the current's spin polarisation is 100%, in favour of the majority spin.", "In this method it has few carriers, whose number rests on a slight overlap of the bands, so these figures are only rough.", "The remaining notes are on the crystal's structure and ground state.", "The crystal lies 51 meV per atom above another structure of this formula, one built by analogy with a form of CrWO₄, in space group Cmmm.", "The crystal comes out as a metal with its U, which suits insulators: a U favours moments, and an order of charges or orbitals that would open a gap can be missed."]}, "run_times": {"this_property": ["r²SCAN+U single point with band energies, 14 runs (24 atoms, 336 k-points, spin-polarised): from 32 s (bands at 64 k-points) to 2.4 min (bands at 371 k-points) on 16 vCPUs (AMD EPYC), summing to 19 min.", "BoltzTraP2, band interpolation and Boltzmann transport, 5 runs (24 atoms, 10 bands): from 2 s (64 irreducible k-points) to 38 s (2,520 irreducible k-points) on 4 vCPUs (Intel Xeon), summing to 52 s.", "Together these used 5.1 vCPU-hours."]}}